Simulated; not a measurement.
{"formula": "La3ZrSb5", "space_group": "P6_3/mcm", "property": "plasma frequency and Fermi velocity", "method": {"name": "r²SCAN+rVV10", "program": "The DFT code and BoltzTraP2 26.3.1", "known_error": "In our tests on 28 metals, its plasma frequencies missed the measured ones by 13% in the median and were mostly too high, most of all in the magnets Fe and FeSn, at 1.7 and 2.6 times the measured."}, "notes": ["BoltzTraP2 interpolated the bands from 600 irreducible k-points. The sums over the Fermi surface are at 300 K, without spin–orbit coupling. The plasma frequency is Drude's, unscreened. All electrons are taken to have one mean free path λ, which isn't calculated. Correlations that make electrons heavier are left out."], "structure": {"cell": {"a": 9.634, "c": 6.373}, "sites": [["La", "6g", 0.3829, 0, 0.25], ["Zr", "2b", 0, 0, 0], ["Sb", "4d", "1/3", "2/3", 0], ["Sb", "6g", 0.7414, 0, 0.25]], "relaxed_in": "r²SCAN+rVV10", "starting_structure": "a calculated one from the Materials Project"}, "values": {"plasma_frequency_eV": 3.04, "rms_fermi_velocity_1e5_m_per_s": 4.98, "resistivity_times_mean_free_path_1e-16_ohm_m2": 34.5, "lowest_plasma_frequency_eV": 1.77, "highest_plasma_frequency_eV": 4.64, "resistivity_times_mean_free_path_along_best_axis_1e-16_ohm_m2": 18.5, "resistivity_times_mean_free_path_along_worst_axis_1e-16_ohm_m2": 60.8}, "ground_state": {"method": "r²SCAN+rVV10", "program": "dft", "energy_above_hull_meV_per_atom": 0, "magnetic_order": "none"}, "notes_on_the_results": {"notes": ["The plasma frequency is 1.77 eV in the ab plane and 4.64 along c, with a root mean square of 3.04. On their own k-mesh, these sums have 0.41 states per eV and atom at the Fermi level.", "The resistivity times λ is 60.8 × 10⁻¹⁶ Ω m² in the ab plane and 18.5 along c, with a harmonic mean of 34.5."]}, "run_times": {"this_property": ["r²SCAN+rVV10 single point with band energies, 9 runs (18 atoms, 96 k-points): from 17 s (bands at 25 k-points) to 99 s (bands at 600 k-points) on 16 vCPUs (AMD EPYC), summing to 7.8 min.", "BoltzTraP2, band interpolation and Boltzmann transport, 5 runs (18 atoms, 4 bands): from 3 s (25 irreducible k-points) to 7 s (600 irreducible k-points) on 4 vCPUs (AMD EPYC), summing to 21 s.", "Together these used 2.1 vCPU-hours."]}}